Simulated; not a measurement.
{"formula": "SrMg2Bi2", "space_group": "P-3m1", "property": "Bader charges", "method": {"name": "r²SCAN+rVV10, with Bader's analysis of the density", "program": "our DFT code", "known_error": "In our tests on over 100 crystals, our DFT code's and VASP's mean charges of an element differed by 0.01 e in the median, and by about 0.3 e at most, in perchlorates, where our DFT code's match a calculation with all the electrons."}, "notes": ["A Bader charge is not an oxidation state: in a salt it's usually smaller, and in an alloy it also counts how the atoms share the space.", "Our own script averages the atoms' charges, and gives any maximum of the density on a bond between two like atoms of a non-metal or metalloid to those atoms.", "The values leave out spin–orbit coupling.", "The remaining notes are on the crystal's structure and ground state.", "The ground state's two gaps alone don't show whether spin–orbit coupling has inverted the bands.", "Without spin–orbit coupling, the gap in r²SCAN+rVV10 of a compound of Pb, Bi or Po can be far wider than the real one, as it is in PbTe and Bi₂Te₃.", "With spin–orbit coupling a gap in r²SCAN+rVV10 is usually too narrow, unless the bands are inverted, so it needn't be nearer the real one than the gap without."], "structure": {"cell": {"a": 4.798, "c": 7.936}, "sites": [["Sr", "1a", 0, 0, 0], ["Mg", "2d", "1/3", "2/3", 0.3743], ["Bi", "2d", "1/3", "2/3", 0.7467]], "relaxed_in": "r²SCAN+rVV10", "starting_structure": "a calculated one from the Materials Project"}, "values": {"mean_charges_e": {"Sr": 1.42, "Mg": 1.52, "Bi": -2.23}, "mean_basin_volumes_Å3": {"Sr": 21.4, "Mg": 8.3, "Bi": 60.1}}, "ground_state": {"method": "r²SCAN+rVV10", "program": "our DFT code", "energy_above_hull_meV_per_atom": 0, "magnetic_order": "none"}, "run_times": {"this_property": ["Our DFT code, r²SCAN+rVV10 single point with Bader charges (5 atoms, 288 k-points): 7 s on 4 vCPUs (AMD EPYC)."]}}